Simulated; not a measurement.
{"formula": "AgCuCdSiTe4", "space_group": "I-4", "property": "point defect", "of": {"defect": "Ag vacancy"}, "method": {"name": "DD-RSH-CAM supercell at one k-point, with the atoms held where r²SCAN+rVV10 left them after a search in PBEsol, and corrected for its size", "program": "VASP 6.6.1, with our DFT code for the band gap and the permittivities, and pydefect 0.10.1 for the correction", "known_error": "This sort of defect wasn't checked systematically, but donors' levels deeper than 0.1 eV were 0.4 eV from measured ones on average, and anion vacancies' 0.2 eV."}, "notes": ["Charges from +1 to −1 were calculated, in a supercell of 48 atoms whose images lie 11.5 Å apart. There, at one mean-value k-point, away from Γ, VASP relaxed six defect structures with PBEsol, and then, with r²SCAN+rVV10, the best at each charge that the defect held. A relaxation stops, often at its first step in the second functional, once it is predicted to gain under 4 meV more in the first or 8 meV in the second, and that gain is counted. One that runs out of steps may have up to 50 meV left. The size correction (after Kumagai and Oba) uses a static permittivity of 11.9 to 12.7 by axis.", "A shallow level's depth isn't the hybrid's own, since the model takes its mass and permittivity from the study in r²SCAN.", "The remaining notes are on the crystal's structure and ground state.", "r²SCAN+rVV10 puts Cu's and Ag's filled d levels too high, so such a compound's gap is typically 0.6 to 1.1 eV too narrow, and can close.", "With spin–orbit coupling a gap in r²SCAN+rVV10 is usually too narrow, so it needn't be nearer the real one than the gap without."], "caution": "Some of these results are doubtful; see the notes after them.", "values": {"host_band_gap_eV": 1.38, "stable_charges": [0, -1], "transition_levels": [{"charges": "0/-1", "above_valence_band_eV": 0.04, "below_conduction_band_eV": 1.35, "kind": "shallow acceptor"}]}, "structure": {"cell": {"a": 6.231, "c": 12.021}, "sites": [["Ag", "2a", 0, 0, 0], ["Cu", "2b", 0, 0, 0.5], ["Cd", "2c", 0, 0.5, 0.25], ["Si", "2d", 0, 0.5, 0.75], ["Te", "8g", 0.2151, 0.2581, 0.6214]], "relaxed_in": "r²SCAN+rVV10", "starting_structure": "a calculated one from the Open Quantum Materials Database"}, "ground_state": {"method": "r²SCAN+rVV10", "program": "our DFT code", "energy_above_hull_meV_per_atom": 12, "magnetic_order": "none"}, "notes_on_the_results": {"notes": ["VASP then ran DD-RSH-CAM on two of the defect's structures and on the perfect cell, with the atoms held. Those are the states that were stable in r²SCAN or might become so, and the hybrid hasn't tested any other charge. The valence-band top is the perfect cell's highest level, moved by r²SCAN's step from its k-point to the true top, and the gap of 1.4 eV is DD-RSH-CAM's by our DFT code. These values leave out spin–orbit coupling, which narrows the ground state's gap by 0.18 eV. DD-RSH-CAM's share of exact exchange falls from 100% at short range to 10% at long range, which is the inverse of the crystal's electronic permittivity, and is half way between at 0.4 Å. In our tests DD-RSH-CAM gives Cu₂O its measured gap, but makes those of CuCl, CuBr and CuI 0.5 to 0.8 eV too wide.", "As the Fermi level rises through the gap, the defect's charge goes from 0 to −1. (0/−1) is shallow: no deeper state of its hole was found, and a hydrogen-like model with a calculated band mass of 0.41 free-electron masses binds it by roughly 0.037 eV. No positive state was found to be stable in the gap.", "Counting from the valence-band top, the study from r²SCAN+rVV10's energies, in HSE06's gap of 1.2 eV, has (0/−1) shallow, about 0.037 eV from the valence-band top by a hydrogen-like model.", "At a charge of −1, its 4 nearest Te (at first 2.75 Å away) move about 0.25 Å inwards.", "In DD-RSH-CAM some of the charge is in a band at a charge of 0, so that state is left out.", "These further numbers aren't settled. A state at a charge of 0 isn't counted, since some of the charge is in a band. If it is counted, then by DD-RSH-CAM's own states, at 0 and −1, (0/−1) lies 0.13 eV above the valence-band top. The energy of so spread a hole depends on the cell. At its one k-point, the perfect crystal's highest filled level lies 0.12 eV below the valence-band top, and the hole gains up to 0.16 eV by exchange with itself."]}, "run_times": {"this_property": ["Our DFT code, r²SCAN DFPT permittivity and Born charges with their ground state (8 atoms, 200 k-points, further k-points of its own for the field's response): 80 s on 16 vCPUs (AMD EPYC).", "Our DFT code, RPA@r²SCAN dielectric matrix at one q-point with its ground state (8 atoms, 4 k-points, 973 empty bands, 150 eV screening cutoff): 29 s on 16 vCPUs (AMD EPYC).", "Our DFT code, DD-RSH-CAM single point (8 atoms, 75 k-points): 91 s on 16 vCPUs (AMD EPYC).", "Our DFT code, DD-RSH-CAM's screened stand-in single point with band energies (8 atoms, 75 k-points, bands at 1 k-point): 1.9 min on 16 vCPUs (AMD EPYC).", "Our DFT code, r²SCAN single point, 2 runs (8 atoms): 13 s (36 k-points) and 16 s (200 k-points) on 4 vCPUs.", "Our DFT code, r²SCAN single point with band energies, 3 runs (8 atoms): from 21 s (5×5×5 k-mesh, bands at 3 k-points) to 62 s (5×5×5 k-mesh, bands at 87 k-points) on 4 vCPUs (Intel Xeon), summing to 1.8 min.", "Our DFT code, HSE06 single point with band energies (8 atoms, 75 k-points, bands at 1 k-point): 65 s on 16 vCPUs (AMD EPYC).", "Our DFT code, HSE06 single point (8 atoms, 75 k-points): 52 s on 16 vCPUs (AMD EPYC).", "Our DFT code, r²SCAN DFPT Γ-point phonons, permittivity and Born charges with their ground state (8 atoms, 200 k-points, further k-points of its own for the field's response): 1.9 min on 16 vCPUs (AMD EPYC).", "pydefect, finite-size charge corrections, 6 runs: 2 to 3 s each on 4 vCPUs, summing to 16 s.", "Its runs, timed or not, include those on the perfect crystal, and the semilocal search for the defect's structures."]}}